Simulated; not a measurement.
{"formula": "CrMn2Co3", "space_group": "Cmmm", "property": "relaxed structure and formation energy", "method": {"name": "r²SCAN", "program": "dft", "known_error": "On magnetic metals in our tests, it missed measured formation enthalpies by 0.08 eV per atom and volumes by 2% on average. Its competing phases and elements may have used any of our builds. Put on one zero, their energies agreed within 0.13 meV per atom in nine of ten, but about one magnetic run in fifty ended in another state."}, "notes": ["A learned potential took the relaxation's first steps, and DFT finished it. No distortion of lower symmetry was looked for, except any that an order of spins or orbitals brings, so the crystal may be unstable against one.", "The hull is built from a list of measured and predicted phases of these elements, in the same method. Most of those were relaxed by a learned potential and then loosely by DFT, which in a few left the potential's cell as it was.", "In our tests the cohesive energies of 22 transition metals missed by 0.4 eV per atom on average, and a compound carries its elements' errors in proportion.", "The states at the Fermi level are averaged over about 0.1 eV.", "A label such as Mn1 counts that element's sites, in the structure's order.", "Our list of phases has no other structure of this formula, so none was compared.", "r²SCAN puts the magnetic metals Cr, Fe and Co too low in energy beside many of their compounds, so one that has been made can seem unstable, most of all where that element is among its competing phases. In our tests, the formation energies of CoSb, Co₂P, Zr₂Co, HfCo₂, FeGe, FeSi and Cr₃Si lay about 0.1 to 0.2 eV per atom above measured ones, but those of Pt's alloys with Cr or Fe (CrPt₃, FePt, FePt₃ and Fe₃Pt) lay about as far below.", "r²SCAN can give a metal moments that are too large, or that the real one lacks, and can choose the wrong order.", "r²SCAN's large moments on Mn made several metals' volumes over 5% too large in our tests."], "structure": {"cell": {"a": 4.013, "b": 12.032, "c": 5.72}, "sites": [["Cr", "4i", 0, 0.3324, 0], ["Mn", "2a", 0, 0, 0], ["Mn", "2d", 0, 0, 0.5], ["Mn", "4j", 0, 0.3333, 0.5], ["Co", "4l", 0, 0.5, 0.2431], ["Co", "8n", 0, 0.1681, 0.2423]], "relaxed_in": "r²SCAN", "before_relaxation": {"source": "a calculated one from the Alexandria database", "space_group": "Cmmm", "cell": {"a": 4.029, "b": 12.087, "c": 5.734}, "sites": [["Cr", "4i", 0, 0.3316, 0], ["Mn", "2a", 0, 0, 0], ["Mn", "2d", 0, 0, 0.5], ["Mn", "4j", 0, 0.3333, 0.5], ["Co", "4l", 0, 0.5, 0.2449], ["Co", "8n", 0, 0.1672, 0.2456]]}}, "values": {"formation_energy_eV_per_atom": -0.031, "energy_above_hull_meV_per_atom": 107, "cohesive_energy_eV_per_atom": 4.05, "band_gap_eV": 0.0, "states_at_fermi_level_per_eV_per_atom": 0.54, "unenhanced_sommerfeld_coefficient_mJ_per_K2_per_mol_of_atoms": 1.28, "density_g_per_cm3": 8.14, "volume_Å3_per_atom": 11.51, "magnetic_order": "ferromagnetic", "kind_of_order_is_decided_in_this_method": true, "net_moment_μB_per_formula_unit": 11.1, "dimensions_of_bonding": 3, "is_polar": false, "nearest_neighbours_Å": {"Cr–Co": 2.41, "Mn–Co": 2.44}, "neighbours": {"Cr": "8 Co (2 at 2.41, 4 at 2.44 and 2 at 2.45 Å), 2 Cr at 2.82 Å and 4 Mn (2 at 2.84 and 2 at 2.86 Å)", "Mn1": "8 Co (4 at 2.44 and 4 at 2.45 Å), 4 Cr at 2.84 Å and 2 Mn at 2.86 Å", "Mn2": "8 Co (4 at 2.49 and 4 at 2.50 Å) and 6 Mn (4 at 2.84 and 2 at 2.86 Å)", "Mn3": "8 Co (2 at 2.47 and 6 at 2.49 Å), 4 Mn at 2.84 Å and 2 Cr at 2.86 Å", "Co1": "6 Mn (2 at 2.44 and 4 at 2.49 Å), 2 Cr at 2.45 Å and 5 Co (1 at 2.78 and 4 at 2.85 Å)", "Co2": "3 Cr (1 at 2.41 and 2 at 2.44 Å), 5 Mn at 2.45 to 2.50 Å and 5 Co (1 at 2.77, 2 at 2.81 and 2 at 2.85 Å)"}, "lowest_mixture_of_other_formulas": [{"formula": "MnCo2", "space_group": "Cmmm", "share_of_atoms": 0.667, "formation_energy_eV_per_atom": -0.151, "structure_is_from": "our own calculations"}, {"formula": "Mn2Co", "space_group": "I4/mmm", "share_of_atoms": 0.167, "formation_energy_eV_per_atom": -0.227, "structure_is_from": "our own calculations"}, {"formula": "Cr", "share_of_atoms": 0.167}], "energy_above_that_mixture_meV_per_atom": 107}, "notes_on_the_results": {"notes": ["The formation energy is relative to antiferromagnetic bcc Cr, antiferromagnetic δ-Mn (lower in r²SCAN than its usual form) and ferromagnetic fcc Co (lower in r²SCAN than its usual form)."]}, "run_times": {"relaxation_and_ground_state": ["The learned potential PET-OMat, first guess at the structure, which DFT may not use (12 atoms): 9 s on 4 vCPUs (AMD EPYC).", "r²SCAN single point, 31 runs (12 atoms, spin-polarised): from 12 s (72 k-points) to 58 s (216 k-points, light settings) on 4 vCPUs, summing to 17 min.", "r²SCAN single point, 29 runs (spin-polarised): from 10 s (24 atoms, 120 k-points, light settings) to 62 s (24 atoms, 288 k-points) on 16 vCPUs, summing to 14 min.", "r²SCAN relaxation, 7 runs (spin-polarised): from 15 s (12 atoms, 270 k-points, 5 steps) to 4.0 min (48 atoms, 105 k-points, 7 steps) on 16 vCPUs, summing to 8.1 min.", "r²SCAN single point with band energies (12 atoms, 576 k-points, bands at 261 k-points, spin-polarised): 57 s on 16 vCPUs (Intel Xeon).", "Together these used 7.3 vCPU-hours."]}}